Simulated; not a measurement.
{"formula": "MnFe5Al6", "space_group": "Cmmm", "property": "magnetic ground state among collinear orders", "method": {"name": "r²SCAN", "program": "dft", "known_error": "On metals of V to Ni other than oxides and halides in our tests, it told rightly whether a magnet has a net moment or is an antiferromagnet in 82 of 96, made strong magnets' net moments 14% too large on average, and gave moments to 13 of 22 that have no magnetic order. Its competing phases and elements may have used one too. Put on one zero, their energies agreed within 0.13 meV per atom in nine of ten, but about one magnetic run in fifty ended in another state."}, "notes": ["The moments are spins alone, and a site's is that within a sphere whose radius is about 0.4 of its atom's shortest bond.", "A label such as Fe1 counts that element's sites, in the structure's order.", "Moments that are too large can reverse the polarisation's sign, as they do in iron.", "In our tests r²SCAN made most magnetic metals' net moments too large, a few by over half. A weak moment can be several times too large, and even a large one may not be real."], "caution": "Some of these results are doubtful; see the notes after them.", "structure": {"cell": {"a": 3.734, "b": 11.231, "c": 7.416}, "sites": [["Mn", "2a", 0, 0, 0], ["Fe", "2d", 0, 0, 0.5], ["Fe", "4i", 0, 0.3313, 0], ["Fe", "4j", 0, 0.3329, 0.5], ["Al", "4l", 0, 0.5, 0.2503], ["Al", "8n", 0, 0.1668, 0.2503]], "relaxed_in": "r²SCAN", "starting_structure": "a calculated one from the Alexandria database"}, "values": {"magnetic_order": "ferrimagnetic", "kind_of_order_is_decided_in_this_method": true, "net_moment_μB_per_formula_unit": 0.47, "magnetisation_T": 0.036, "site_moments_μB": {"Mn": 3.03, "Fe1": -2.5, "Fe2": 2.47, "Fe3": -2.53}, "spin_polarisation_at_fermi_level_percent": -5, "list_of_orders": [{"order": "the ground state's order (spins opposed in none of the Fe2–Mn pairs at 2.71 Å, none of the Fe3–Fe3 pairs at 2.72 Å, none of the Fe1–Fe3 pairs at 2.74 Å and all of the Fe1–Mn pairs at 3.41 Å)", "energy_meV_per_magnetic_atom": -48}, {"order": "spins opposed in all of the Fe2–Mn pairs at 2.71 Å, all of the Fe3–Fe3 pairs at 2.72 Å, all of the Fe1–Fe3 pairs at 2.74 Å and none of the Fe1–Mn pairs at 3.41 Å", "energy_meV_per_magnetic_atom": -37}, {"order": "spins opposed in half of the Fe2–Mn pairs at 2.71 Å, all of the Fe3–Fe3 pairs at 2.72 Å, half of the Fe1–Fe3 pairs at 2.74 Å and none of the Fe1–Mn pairs at 3.41 Å", "energy_meV_per_magnetic_atom": -31}, {"order": "parallel spins", "energy_meV_per_magnetic_atom": 0}, {"order": "Fe opposed to Mn (spins opposed in all of the Fe2–Mn pairs at 2.71 Å, none of the Fe3–Fe3 pairs at 2.72 Å, none of the Fe1–Fe3 pairs at 2.74 Å and all of the Fe1–Mn pairs at 3.41 Å) (1.5 to 2.3 μB on Fe)", "energy_meV_per_magnetic_atom": 55}]}, "ground_state": {"method": "r²SCAN", "program": "dft", "energy_above_hull_meV_per_atom": 0}, "notes_on_the_results": {"notes": ["By their coarse meshes of k-points, the list's energies can be several meV off.", "The polarisation is averaged over about 0.1 eV, and is negative since it favours the minority spin.", "The crystal's relaxation moved far from the starting structure.", "Spins are parallel out to 2.66 Å, and opposed in all of the Fe1–Mn pairs at 3.71 Å and in all of the Fe2–Fe3 pairs at 3.71 Å.", "This is the lowest state found from 67 collinear starts. The list's distances and energies, per Mn or Fe atom, are from rougher runs with fewer k-points, on one structure from earlier in the search, far from the final one. With the two compared states relaxed and with the full k-points, this state lies 95 meV per Mn or Fe atom below parallel spins. The list leaves out further states, from −0.5 up.", "By our own fit to the orders' energies, the couplings compete. So a non-collinear order, which this search leaves out, may be lower."]}}